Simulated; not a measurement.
{"formula": "Sr2GaSiP", "space_group": "P2_1/m", "property": "point defect", "of": {"defect": "P on Si's site"}, "method": {"name": "HSE06 supercell at one k-point, with the atoms held where r²SCAN+rVV10 left them after a search in PBEsol, and corrected for its size", "program": "VASP 6.6.1, with our DFT code for the band gap and the permittivities, and pydefect 0.10.1 for the correction"}, "notes": ["Charges from +1 to −1 were calculated, in a supercell of 50 atoms whose images lie 10.9 Å apart. There, at one mean-value k-point, away from Γ, VASP relaxed nine defect structures with PBEsol, and then, with r²SCAN+rVV10, the best at each charge that the defect held. A relaxation stops, often at its first step in the second functional, once it is predicted to gain under 4 meV more in the first or 8 meV in the second, and that gain is counted. One that runs out of steps may have up to 50 meV left. The size correction (after Kumagai and Oba) uses a static permittivity of 17 to 26 by axis.", "Only the nearest neighbours are listed, so longer bonds may be left out.", "A shallow level's depth isn't the hybrid's own, since the model takes its mass and permittivity from the study in r²SCAN."], "caution": "Some of these results are doubtful; see the notes after them.", "values": {"host_band_gap_eV": 0.44, "stable_charges": [1, 0], "further_charges_may_be_stable": true, "transition_levels": [{"charges": "+1/0", "above_valence_band_eV": 0.43, "below_conduction_band_eV": 0.01, "kind": "shallow donor"}]}, "structure": {"cell": {"a": 7.446, "b": 4.199, "c": 9.317, "beta": 107.5}, "sites": [["Sr", "2e", 0.1842, 0.25, 0.4029], ["Sr", "2e", 0.231, 0.25, 0.964], ["Ga", "2e", 0.5024, 0.25, 0.7344], ["Si", "2e", 0.68, 0.25, 0.3004], ["P", "2e", 0.823, 0.25, 0.8232]], "relaxed_in": "r²SCAN+rVV10", "starting_structure": "a calculated one from the Alexandria database"}, "ground_state": {"method": "r²SCAN+rVV10", "program": "our DFT code", "energy_above_hull_meV_per_atom": 102, "magnetic_order": "none"}, "notes_on_the_results": {"notes": ["VASP then ran HSE06 on two of the defect's structures and on the perfect cell, with the atoms held. Those are the states that were stable in r²SCAN or might become so, and the hybrid hasn't tested any other charge. The valence-band top is the perfect cell's highest level, moved by r²SCAN's step from its k-point to the true top, and the gap of 0.4 eV is HSE06's by our DFT code.", "As the Fermi level rises through the gap, the defect's charge goes from +1 to 0. (+1/0) is shallow: no deeper state of its electron was found, and a hydrogen-like model with a calculated band mass of 0.42 free-electron masses binds it by roughly 0.013 eV. No negative state was found to be stable in the gap.", "Counting from the valence-band top, the study from r²SCAN+rVV10's energies, in the same gap, has (+1/0) shallow, about 0.013 eV from the conduction-band bottom by a hydrogen-like model.", "At a charge of +1, it has 2 Ga at 2.47 Å and 4 Sr at 3.41 to 3.46 Å, where Si had 2 Ga at 2.47 Å and 4 Sr at 3.38 to 3.45 Å.", "In HSE06 some of the charge is in a band at a charge of 0, so that state is left out.", "At a charge of −1 the extra electrons spread widely from each of the search's usual starting structures that settled in PBEsol, whose conduction band lies too low. So three distorted starting structures were relaxed again at a k-point where that band lies 0.25 eV higher. None gave a settled structure with those electrons localised in the gap. A DX centre isn't ruled out.", "These further numbers aren't settled. A state at a charge of 0 isn't counted, since some of the charge is in a band. If it is counted, then by HSE06's own states, at +1 and 0, (+1/0) lies 0.02 eV inside the conduction band. The energy of so spread an electron depends on the cell. At its one k-point, the perfect crystal's lowest empty level lies 0.22 eV above the conduction-band bottom, and the electron gains up to 0.09 eV by exchange with itself.", "The remaining notes are on the crystal's structure and ground state.", "In r²SCAN+rVV10, a gap as narrow as this crystal's is often half the real one, or less."], "on_the_method": {"known_error": "This sort of defect wasn't checked systematically, but donors' levels deeper than 0.1 eV were 0.3 eV from measured ones on average, and anion vacancies' 0.5 eV."}}, "run_times": {"this_property": ["Our DFT code, r²SCAN single point, 2 runs (10 atoms): 6 s (36 k-points) and 14 s (144 k-points) on 4 vCPUs (AMD EPYC).", "Our DFT code, r²SCAN single point with band energies (10 atoms, 90 k-points, bands at 157 k-points): 9 s on 16 vCPUs (AMD EPYC).", "Our DFT code, r²SCAN single point with band energies, 2 runs (10 atoms): 15 s (90 k-points, bands at 35 k-points) and 36 s (72 k-points, bands at 4 k-points) on 4 vCPUs.", "Our DFT code, HSE06 single point with band energies, 4 runs (10 atoms, 70 k-points): from 1.9 min (bands at 4 k-points) to 9.0 min (bands at 8 k-points) on 16 vCPUs, summing to 18 min.", "Our DFT code, r²SCAN DFPT Γ-point phonons, permittivity and Born charges with their ground state (10 atoms, 144 k-points, further k-points of its own for the field's response): 3.4 min on 16 vCPUs (AMD EPYC).", "pydefect, finite-size charge corrections, 9 runs: 2 to 3 s each on 4 vCPUs (AMD EPYC), summing to 19 s.", "Its runs, timed or not, include those on the perfect crystal, and the semilocal search for the defect's structures."]}}